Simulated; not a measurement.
{"formula": "C9H13N3O5", "space_group": "P2_1", "property": "Bader charges", "method": {"name": "r²SCAN+rVV10, with Bader's analysis of the density", "program": "our DFT code", "known_error": "In our tests on over 100 crystals, our DFT code's and VASP's mean charges of an element differed by 0.01 e in the median, and by about 0.3 e at most, in perchlorates, where our DFT code's match a calculation with all the electrons."}, "notes": ["Sites are numbered by element in the order of the structure's list, and are given only where an element's atoms differ by 0.05 e or more.", "A Bader charge is not an oxidation state: in a salt it's usually smaller, and in an alloy it also counts how the atoms share the space.", "Our own script averages the atoms' charges, and gives any maximum of the density on a bond between two like atoms of a non-metal or metalloid to those atoms.", "The remaining notes are on the crystal's structure and ground state.", "In a crystal of molecules, the gap in r²SCAN+rVV10 was typically 35 to 45% narrower than by G₀W₀ in our tests."], "structure": {"cell": {"a": 6.385, "b": 8.266, "c": 9.231, "beta": 94.33}, "sites": [["C", "2a", 0.0357, 0, 0.2169], ["C", "2a", 0.0422, 0.9579, 0.3607], ["C", "2a", 0.1128, 0.3946, 0.5409], ["C", "2a", 0.1449, 0.9245, 0.65], ["C", "2a", 0.2309, 0.8631, 0.7975], ["C", "2a", 0.2913, 0.6514, 0.2051], ["C", "2a", 0.329, 0.9439, 0.5546], ["C", "2a", 0.4018, 0.9811, 0.8599], ["C", "2a", 0.4376, 0.5143, 0.2508], ["H", "2a", -0.0005, 0.9505, 0.9052], ["H", "2a", 0.0939, 0.4936, 0.8645], ["H", "2a", 0.0768, 0.0455, 0.6632], ["H", "2a", 0.1237, 0.7036, 0.0221], ["H", "2a", 0.2121, 0.4944, 0.5071], ["H", "2a", 0.215, 0.3042, 0.5961], ["H", "2a", 0.1893, 0.6756, 0.2931], ["H", "2a", 0.2818, 0.1169, 1.0038], ["H", "2a", 0.3004, 0.7431, 0.7846], ["H", "2a", 0.348, 0.4026, 0.2667], ["H", "2a", 0.3845, 0.7593, 0.1877], ["H", "2a", 0.4143, 0.8287, 0.5462], ["H", "2a", 0.4852, 0.9231, 0.9545], ["O", "2a", -0.0085, 0.8189, 0.5835], ["O", "2a", 0.0709, 0.8456, 0.8938], ["O", "2a", 0.1729, 0.6059, 0.076], ["O", "2a", 0.309, 0.1279, 0.9006], ["O", "2a", 0.4638, 0.0655, 0.611], ["N", "2a", 0.2284, 0.0551, 0.1885], ["N", "2a", 0.242, 0.9904, 0.4112], ["N", "2a", 0.3565, 0.0472, 0.3056]], "relaxed_in": "r²SCAN+rVV10", "starting_structure": "a measured one from the Crystallography Open Database"}, "values": {"mean_charges_e": {"C": 0.55, "H": 0.19, "O": -1.16, "N": -0.55}, "charges_of_unlike_sites_e": {"C1": 0.49, "C2": 0.4, "C3": 0.52, "C4": 0.51, "C5": 0.55, "C6": 0.54, "C7": 0.91, "C8": 0.54, "C9": 0.46, "H1": 0.64, "H2": 0.14, "H3": 0.04, "H4": 0.64, "H5": 0.07, "H6": 0.09, "H7": 0.0, "H8": 0.62, "H9": 0.05, "H10": 0.05, "H11": 0.06, "H12": 0.08, "H13": 0.05, "O1": -1.1, "O2": -1.2, "O3": -1.21, "O4": -1.19, "O5": -1.12, "N1": -0.66, "N2": -0.88, "N3": -0.1}, "mean_basin_volumes_Å3": {"C": 6.8, "H": 5.2, "O": 14.6, "N": 12.5}}, "ground_state": {"method": "r²SCAN+rVV10", "program": "our DFT code", "energy_above_hull_meV_per_atom": 297, "magnetic_order": "none"}, "notes_on_the_results": {"notes": ["The remaining notes are on the crystal's structure and ground state.", "Its volume ends 5% smaller than in the measured structure from which it began. The calculation leaves out thermal and zero-point expansion."]}, "run_times": {"this_property": ["Our DFT code, r²SCAN+rVV10 single point with Bader charges (60 atoms, 90 k-points): 36 s on 16 vCPUs (AMD EPYC)."]}}